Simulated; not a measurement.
{"formula": "Rb2Pb4O7", "space_group": "P-1", "property": "Bader charges", "method": {"name": "r²SCAN, with Bader's analysis of the density", "program": "our DFT code", "known_error": "In our tests on over 100 crystals, our DFT code's and VASP's mean charges of an element differed by 0.01 e in the median, and by about 0.3 e at most, in perchlorates, where our DFT code's match a calculation with all the electrons."}, "notes": ["Sites are numbered by element in the order of the structure's list, and are given only where an element's atoms differ by 0.05 e or more.", "A Bader charge is not an oxidation state: in a salt it's usually smaller, and in an alloy it also counts how the atoms share the space.", "Our own script averages the atoms' charges, and gives any maximum of the density on a bond between two like atoms of a non-metal or metalloid to those atoms.", "The values leave out spin–orbit coupling.", "The remaining notes are on the crystal's structure and ground state.", "The gap in r²SCAN is typically 20 to 30% too narrow, by our tests."], "structure": {"cell": {"a": 6.685, "b": 7.393, "c": 10.446, "alpha": 101.59, "beta": 99.19, "gamma": 90.01}, "sites": [["Rb", "2i", 0.0764, 0.3309, 0.3148], ["Rb", "2i", 0.4185, 0.6685, 0.685], ["Pb", "2i", 0.0924, 0.8512, 0.3755], ["Pb", "2i", 0.2423, 0.1079, 0.9678], ["Pb", "2i", 0.2659, 0.6622, 0.0635], ["Pb", "2i", 0.4043, 0.1494, 0.6237], ["O", "2i", 0.0463, 0.8464, 0.1668], ["O", "2i", 0.1497, 0.9376, 0.5965], ["O", "2i", 0.1542, 0.3365, 0.6197], ["O", "2i", 0.2277, 0.8115, 0.9043], ["O", "2i", 0.3412, 0.6614, 0.3666], ["O", "2i", 0.3517, 0.0626, 0.4043], ["O", "2i", 0.4621, 0.1556, 0.8328]], "relaxed_in": "r²SCAN", "starting_structure": "a calculated one from the Materials Project"}, "values": {"mean_charges_e": {"Rb": 0.85, "Pb": 1.64, "O": -1.18}, "charges_of_unlike_sites_e": {"Pb1": 2.06, "Pb2": 1.23, "Pb3": 1.2, "Pb4": 2.06, "O1": -1.18, "O2": -1.15, "O3": -1.16, "O4": -1.25, "O5": -1.18, "O6": -1.16, "O7": -1.18}, "mean_basin_volumes_Å3": {"Rb": 25.3, "Pb": 21.7, "O": 16.0}}, "ground_state": {"method": "r²SCAN", "program": "our DFT code", "energy_above_hull_meV_per_atom": 0, "magnetic_order": "none"}, "run_times": {"this_property": ["Our DFT code, r²SCAN single point with Bader charges (26 atoms, 90 k-points): 39 s on 16 vCPUs (AMD EPYC)."]}}